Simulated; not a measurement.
{"formula": "NaBiZn2F8", "space_group": "Cmmm", "property": "refractive index and optical absorption", "method": {"name": "r²SCAN with spin–orbit coupling, by independent particles, with the shift that would give HSE06's gap without the coupling, and without excitons, local fields or phonons", "program": "dft", "known_error": "In our tests it missed 15 measured gaps of compounds of Tl, Pb or Bi by 0.4 eV on average, mostly too low, and eight refractive indices were 4% too high."}, "notes": ["Each transition is smeared by 0.1 eV, which limits how well an onset is placed.", "The remaining notes are on the crystal's structure and ground state.", "Without spin–orbit coupling, the gap in r²SCAN of a compound of Pb, Bi or Po can be far wider than the real one, as it is in PbTe and Bi₂Te₃.", "With spin–orbit coupling a gap in r²SCAN is usually too narrow, so it needn't be nearer the real one than the gap without."], "structure": {"cell": {"a": 7.029, "b": 7.126, "c": 6.615}, "sites": [["Na", "2a", 0, 0, 0], ["Bi", "2d", 0, 0, 0.5], ["Zn", "4l", 0, 0.5, 0.2311], ["F", "4i", 0, 0.3164, 0], ["F", "4j", 0, 0.3213, 0.5], ["F", "8o", 0.2181, 0, 0.2515]], "relaxed_in": "r²SCAN", "starting_structure": "a calculated one from the Alexandria database"}, "values": {"refractive_index_at_long_wavelengths": 1.6, "electronic_permittivity": 2.56, "refractive_index_at_589_nm": 1.62, "refractive_index_at_589_nm_by_polarisation": {"along a": 1.62, "along b": 1.61, "along c": 1.64}, "birefringence_at_long_wavelengths": 0.027, "birefringence_at_589_nm": 0.027, "abbe_number": 35, "onset_of_direct_absorption_at_1_per_μm_eV": 5.29, "onset_above_band_gap_eV": 0.1, "onset_of_direct_absorption_at_10_per_μm_eV": 5.33, "direct_absorption_at_589_nm_per_μm": 0, "efficiency_of_an_ideal_solar_cell_0.5_μm_thick_by_direct_absorption_percent": 0.0}, "ground_state": {"method": "r²SCAN", "program": "dft", "energy_above_hull_meV_per_atom": 69, "magnetic_order": "none"}, "notes_on_the_results": {"notes": ["Every transition is moved up by 1.03 eV, which without the coupling would make the least direct gap 6.17 eV, as in HSE06. The coupling narrows r²SCAN's least direct gap by 0.88 eV, to 4.26 eV, which the shift makes 5.29 eV. It narrows r²SCAN's band gap by 0.65 eV, and the same change turns the 5.84 eV in HSE06 into 5.19 eV.", "Up to 12 eV, the mean ε₂, smoothed by 0.1 eV, has peaks of 2.2 at 5.6 eV, 2.7 at 7.8 eV and 2.1 at 9.3 eV.", "Without the coupling, by the same functional and shift, absorption would reach 1 per μm at 6.17 eV, which is 0.33 eV above its band gap of 5.84 eV; the index at 589 nm would be 1.60; the Abbe number would be 43.7; a film's efficiency would be 0.0%."]}, "run_times": {"this_property": ["r²SCAN single point (12 atoms, 72 k-points): 12 s on 4 vCPUs (Intel Xeon).", "HSE06 single point with band energies (12 atoms, 32 k-points, bands at 2 k-points): 14 s on 16 vCPUs (Intel Xeon).", "r²SCAN+SOC single point with band energies (12 atoms, 72 k-points, with a search for the band edges over many further k-points): 17 s on 16 vCPUs (Intel Xeon).", "r²SCAN+SOC single point with independent-particle optics (12 atoms, 108 k-points, 6,912-point k-mesh for the optics, 178 bands): 14 min on 16 vCPUs (Intel Xeon).", "r²SCAN single point with independent-particle optics (12 atoms, 108 k-points, 6,912-point k-mesh for the optics, 89 bands): 89 s on 16 vCPUs (Intel Xeon).", "r²SCAN single point with independent-particle optics (12 atoms, 96 k-points, 48-point k-mesh for the optics, 89 bands, k·p interpolation between the k-points): 58 s on 4 vCPUs (Intel Xeon).", "Together these used 4.3 vCPU-hours."]}}